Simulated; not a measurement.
{"formula": "VOF3", "space_group": "Pm", "property": "relaxed structure and formation energy", "method": {"name": "r²SCAN+rVV10", "program": "dft", "known_error": "On layered crystals in our tests, it missed measured formation enthalpies by 0.08 eV per atom and volumes by 1.9% on average; but in 131 F-rich crystals, r²SCAN+rVV10, mostly without a U, made every volume smaller than the measured one, by 6% on average. Its competing phases and elements may have used any of our builds. Put on one zero, their energies agreed within 0.13 meV per atom in nine of ten, but about one magnetic run in fifty ended in another state."}, "notes": ["The hull is built from a list of measured and predicted phases of these elements, in the same method. Most of those were relaxed by a learned potential and then loosely by DFT, which in a few left the potential's cell as it was.", "In our tests the cohesive energies of 22 transition metals missed by 0.4 eV per atom on average, and a compound carries its elements' errors in proportion.", "A label such as V1 counts that element's sites, in the structure's order.", "The formation energy is relative to bcc V, O₂ molecules and F₂ molecules.", "In our tests on thirteen oxides of pentavalent V, the gap in r²SCAN was from 13% narrower than the measured one to 30% wider, and more often wider."], "values": {"formation_energy_eV_per_atom": -2.872, "energy_above_hull_meV_per_atom": 19, "cohesive_energy_eV_per_atom": 4.96, "band_gap_eV": 3.24, "gap_is_direct": true, "least_direct_gap_eV": 3.24, "density_g_per_cm3": 3.42, "volume_Å3_per_atom": 12.04, "magnetic_order": "none", "dimensions_of_bonding": 2, "is_polar": true, "nearest_neighbours_Å": {"V–O": 1.56, "V–F": 1.74}, "neighbours": {"V1": "2 O at 1.60 and 2.18 Å and 4 F (3 at 1.74 and 1 at 2.28 Å) [VO₂F₄ octahedron, uneven bonds, angles 77 to 103°]", "V2": "2 O at 1.59 and 2.04 Å and 3 F (2 at 1.74 and 1 at 1.77 Å) [VO₂F₃ square pyramid]", "V3 and V4": "1 O at 1.56 Å and 4 F at 1.74 to 2.00 Å [VOF₄ square pyramid]", "O1 and O2": "2 V (1 at 1.59 to 1.60 and 1 at 2.04 to 2.18 Å) (171 to 174° apart)", "O3 and O4": "1 V at 1.56 Å", "F1": "2 V at 1.77 and 2.28 Å (162° apart)", "F2, F5, F6, F7 and F8": "1 V at 1.74 Å", "F3 and F4": "2 V at 1.86 to 2.00 Å (161 to 163° apart)"}, "shortest_distances_of_other_pairs_Å": {"V–V": 3.64}, "lowest_mixture_of_other_formulas": [{"formula": "V6O5F19", "space_group": "P1", "share_of_atoms": 0.857, "formation_energy_eV_per_atom": -2.917, "structure_is_from": "the Materials Project"}, {"formula": "V2O3F4", "space_group": "C2/c", "share_of_atoms": 0.129, "formation_energy_eV_per_atom": -2.801, "structure_is_from": "our own calculations"}, {"formula": "O2", "space_group": "C2/m", "share_of_atoms": 0.014, "formation_energy_eV_per_atom": -0.068, "structure_is_from": "the Materials Project"}], "energy_above_that_mixture_meV_per_atom": -10}, "measured": ["Measured on VOF3 (phase not stated): density 2.459 g/cm³ (293 K, pycnometry).", "Measured on VOF3 (P21/c): volume 13.02 Å³/atom (183 K, diffraction)."], "structure": {"cell": {"a": 5.537, "b": 7.855, "c": 5.546, "beta": 93.13}, "sites": [["V", "1a", 0, 0, 0], ["V", "1a", 0.4913, 0, 0.5563], ["V", "1b", 0.1156, 0.5, 0.4513], ["V", "1b", 0.6146, 0.5, 0.9514], ["O", "1a", 0.2952, 0, 0.7557], ["O", "1a", 0.7923, 0, 0.7869], ["O", "1b", 0.3181, 0.5, 0.2654], ["O", "1b", 0.8131, 0.5, 0.7612], ["F", "1a", 0.3174, 0, 0.2785], ["F", "1a", 0.8322, 0, 0.2562], ["F", "1b", 0.3337, 0.5, 0.7508], ["F", "1b", 0.8385, 0.5, 0.2462], ["F", "2c", 0.0744, 0.2863, 0.5206], ["F", "2c", 0.0866, 0.2126, 0.0146], ["F", "2c", 0.577, 0.2113, 0.5224], ["F", "2c", 0.5777, 0.2865, 0.0241]], "relaxed_in": "r²SCAN+rVV10", "before_relaxation": {"source": "a calculated one from the Materials Project", "space_group": "P1", "cell": {"a": 5.421, "b": 5.592, "c": 9.562, "alpha": 89.34, "beta": 89.92, "gamma": 86.58}, "sites": [["V", "1a", 0, 0, 0], ["V", "1a", 0.0894, 0.5913, 0.5155], ["V", "1a", 0.4902, 0.5092, 0.0112], ["V", "1a", 0.5836, 0.0216, 0.4974], ["O", "1a", 0.2556, 0.8221, 0.543], ["O", "1a", 0.2622, 0.3433, 0.0373], ["O", "1a", 0.7601, 0.7724, 0.4756], ["O", "1a", 0.8372, 0.774, 0.9728], ["F", "1a", 0.0926, 0.5545, 0.332], ["F", "1a", 0.1285, 0.0621, 0.8338], ["F", "1a", 0.3112, 0.8226, 0.049], ["F", "1a", 0.3173, 0.3421, 0.5393], ["F", "1a", 0.4305, 0.0589, 0.3345], ["F", "1a", 0.4674, 0.5903, 0.8316], ["F", "1a", 0.5887, 0.0503, 0.6813], ["F", "1a", 0.6279, 0.5333, 0.178], ["F", "1a", 0.7427, 0.2598, 0.9626], ["F", "1a", 0.8039, 0.2399, 0.4649], ["F", "1a", 0.9446, 0.5224, 0.6764], ["F", "1a", 0.9576, 0.0624, 0.1799]]}}, "notes_on_the_results": {"notes": ["DFT reaches this structure both by itself and after a learned potential has taken the relaxation's first steps. No distortion of lower symmetry was looked for, except any that an order of spins or orbitals brings, so the crystal may be unstable against one.", "The crystal's relaxation began in space group P1 with 20 atoms in the primitive cell, and ended within 0.03 Å of the higher symmetry of space group Pm.", "Through its 2 O and 4 F, V1 shares corners with 3 V (V–O/F–V 162 to 174°). Through its 2 O and 3 F, V2 shares corners with 3 V (V–O/F–V 162 to 174°). Through their 1 O and 4 F, V3 and V4 each share corners with 2 V (V–F–V 161 to 163°).", "The strongest bonds, judged by their lengths, form layers and chains, and the shortest contact between those is V–O at 2.46 Å. That joins two of one kind of part, and not parts of different kinds.", "The crystal lies 19 meV per atom above another structure of this formula, one from our own calculations in space group P2_1/c. That structure has a formation energy of −2.891 eV per atom and 12.7 Å³ per atom, and is listed with 20 atoms in its primitive cell. On its own mesh of k-points, that structure's gap is 3.8 eV in r²SCAN+rVV10.", "Another structure of this formula, one from the Materials Project in space group P2_1/c, lies 2 meV per atom below the crystal, which counts as a tie, and its volume is about 7% larger.", "No moments survive from a start with parallel spins.", "The band gap is direct, at the zone-boundary point k = (0.5, 0, −0.5). Here k is in the reciprocal axes of the conventional cell."]}, "run_times": {"relaxation_and_ground_state": ["The learned potential PET-OMat, first guess at the structure, which DFT may not use (20 atoms): 10 s on 4 vCPUs (AMD EPYC).", "r²SCAN+rVV10 single point, 2 runs (20 atoms, 32 k-points, spin-polarised): 12 to 13 s each on 16 vCPUs (Intel Xeon).", "r²SCAN+rVV10 relaxation, 5 runs (20 atoms): from 5 s (24 k-points, 2 steps) to 12 s (150 k-points, 2 steps) on 16 vCPUs, summing to 49 s.", "r²SCAN+rVV10 single point with band energies, 2 runs (20 atoms, 36 k-points): 11 s (bands at 102 k-points) and 19 s (bands at 33 k-points) on 16 vCPUs.", "Together these used 28 vCPU-minutes."]}}